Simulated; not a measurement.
{"formula": "Y8C4O3", "space_group": "C2/m", "property": "orbital make-up of the electronic states", "method": {"name": "r²SCAN, with Löwdin's projections of the states", "program": "our DFT code", "known_error": "In our tests on 61 crystals, our DFT code and VASP agreed within 0.05 eV on a centre and 1 point on a share nine times in ten, but another choice of orbitals often changes a share by 10 to 60% of itself, and typically moves a centre by 0.1 eV, or by 0.3 for an early metal's d and 0.7 for a metal's p."}, "notes": ["Our DFT code projects the states on free atoms' orbitals, made orthogonal by Löwdin's method, and our own script averages over energy, so counts and shares are approximate.", "A shell's centre is the mean energy of the middle 80% of its filled states, over all its element's atoms, and its marks are the means around their 10% and 90% points. Its count includes its share of the bonds, so a formally empty shell has one too.", "What a shell has below the lowest energy that is counted, as in the 2s bands of N, O and F, is left out, so its count can be short.", "Energies are from the Fermi level, and states are counted down to −12 eV. A shell may have gaps between its marks, so its centre is a mean and needn't be a level. Weight in a distant band can pull a mark far out, and the centre too.", "Densities of states are of both spins, and are converged to about 5%, except beside narrow peaks and in dips. Those at the Fermi level are averaged over about 0.1 eV, so beside a steep edge they take in its tail.", "The rest of the states lies in shells that aren't named, such as most elements' outer s, or in no orbital, as between the atoms. Most metals' empty p shells aren't projected on, so their neighbours' counts and shares take in part of that weight.", "The d shell of Y is wide enough to take in part of the neighbours' states, so its weight in the filled states and at the Fermi level can be too high."], "values": {"filled_shells": {"Y 4d": {"electrons_per_atom": 1.7, "centre_eV": -2.64, "lower_mark_eV": -7.8, "upper_mark_eV": -0.5}, "C 2p": {"electrons_per_atom": 3.3, "centre_eV": -1.58, "lower_mark_eV": -2.6, "upper_mark_eV": -0.7}, "O 2p": {"electrons_per_atom": 4.9, "centre_eV": -5.0, "lower_mark_eV": -5.6, "upper_mark_eV": -4.3}}, "states_at_the_fermi_level_per_eV_per_atom": 0.22, "mean_states_per_eV_per_atom_in_ranges_from_the_fermi_level": {"−1.5 to 0 eV": 0.57, "−0.3 to 0 eV": 0.45, "0 to 0.3 eV": 0.11, "0 to 1.5 eV": 0.25}, "shares_at_the_fermi_level_percent": {"Y 4d": 58, "C 2p": 19, "O 2p": 1, "the rest": 22}, "states_at_the_fermi_level_per_eV_per_atom_of_its_element": {"Y 4d": 0.24, "C 2p": 0.16, "O 2p": 0.009}}, "structure": {"cell": {"a": 9.952, "b": 10.016, "c": 7.029, "beta": 134.77}, "sites": [["Y", "4g", 0, 0.2432, 0], ["Y", "4h", 0, 0.2536, 0.5], ["Y", "4i", 0.2462, 0, 0.4821], ["Y", "4i", 0.2459, 0, 0.9993], ["C", "2a", 0, 0, 0], ["C", "2d", 0, 0.5, 0.5], ["C", "4e", 0.25, 0.25, 0], ["O", "2c", 0, 0, 0.5], ["O", "4f", 0.25, 0.25, 0.5]], "relaxed_in": "r²SCAN", "starting_structure": "a calculated one from the Alexandria database"}, "ground_state": {"method": "r²SCAN", "program": "our DFT code", "energy_above_hull_meV_per_atom": 37, "magnetic_order": "none"}, "notes_on_the_results": {"notes": ["Within 1.5 eV of the Fermi level the density of states, per eV and atom and averaged over about 0.1 eV, is highest (1.24) at −1.45 eV. It stays above half of that from −1.83 to −1.12 eV, which reaches beyond those 1.5 eV. Within 1.5 eV of the Fermi level it is lowest (0.097) at +0.20 eV."]}, "run_times": {"this_property": ["Our DFT code, r²SCAN single point with density of states (15 atoms, 252 k-points, 1,872-point k-mesh for the density of states): 53 s on 16 vCPUs (AMD EPYC)."]}}